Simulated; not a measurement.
{"material": "La₀.₅Bi₀.₅ScO₃/SrZrO₃ on Sr₀.₅Pb₀.₅Zr₀.₅Sn₀.₅O₃(001)", "family": "junctions of perovskite oxides", "design": {"substrate": "Sr0.5Pb0.5Zr0.5Sn0.5O3", "face": "001", "first": "La0.5Bi0.5ScO3", "second": "SrZrO3"}, "junction": "La₀.₅Bi₀.₅ScO₃/SrZrO₃ on Sr₀.₅Pb₀.₅Zr₀.₅Sn₀.₅O₃(001)", "structure": "perovskite", "substrate": "Sr₀.₅Pb₀.₅Zr₀.₅Sn₀.₅O₃", "face": "(001)", "method": {"program": "dft", "version": "0.2.0 for most permittivities and relaxations of superlattices", "settings": "PAW at 520 eV. Each layer is relaxed in r²SCAN as a strained bulk crystal. Its band edges are those of a dielectric-dependent hybrid, which is PBE0 with its share of exact exchange set once to the inverse of the layer's electronic permittivity in r²SCAN. r²SCAN adds the shifts from a finer k-mesh and from spin–orbit coupling. The potentials at the atoms of an r²SCAN superlattice line up the two layers, whose middles are held while the interfaces relax, and the barriers are the mean of its two interfaces'."}, "check_against_measurements": {"summary": "The barrier for holes was compared with five measured junctions (Schafranek et al., 2011; Treske et al., 2015; Baniecki et al., 2017; Kim et al., 2019; Hoffmann et al., 2026), which are too few for a verdict. Two of the five are photoemission values that their authors think 0.3 and 0.4 eV too small, and two more junctions were left out since laboratories disagree. Its mean error was 0.58 eV in a value, more than the measured values' mean size of 0.34 eV, and 0.43 eV in a change between two junctions, which beats predicting no change (0.73 eV) only through one of the five. Two barriers calculated as 1.1 eV were measured as 0.16 and 0.30 eV, and one calculated as −0.54 eV as 0.15 eV. HSE06, which hadn't been chosen beforehand, did better on the same five, with 0.37 eV in a value and 0.16 eV in a change. The barrier for electrons did worse than predicting no change, with a mean error of 1.2 eV on six junctions, whose values were derived from valence offsets and gaps, or from tunnelling fits that their authors call underestimates (Kim et al., 2017 and 2019; Cho et al., 2021). Alloys and the gaps are unchecked.", "properties": {"barrier for holes": {"bar": "missed, with too few cases, an error in a change of 0.43 eV, against a bar of 0.35 and 0.73 for predicting no change, and an error in a value of 0.58 eV, against a bar of 0.17", "least_change_taken_as_resolved": "0.75 eV"}}, "failed": {"barrier for electrons": "an error in a change of 0.83 eV, against a bar of 0.13 and 0.27 for predicting no change"}}, "warnings": "An alloy is one small ordered cell, the interfaces are undoped, and the atoms don't vibrate. Whether a layer could be grown, or would relax its strain, separate or take another structure, is untested. Each bulk layer keeps a centre of inversion, so a ferroelectric is calculated unpolarised. The superlattice's free planes can polarise. In five junctions with a titanate, barring their moves in the plane changed the r²SCAN line-up by up to 0.05 eV. Relaxed in the DFT code's r²SCAN, eleven alloys' lattice constants lay from 0.1% below to 0.8% above the interpolated ones, so an alloy's strains can be out by that much. Two B cations in equal amounts are in rock-salt order, whose gap may be far from a random alloy's. The layers share an AO plane at one interface and a BO₂ plane at the other, and the barriers are the mean of the two. Those planes leave no charge even where the cations' valences differ, so any electron gas is left out.", "definitions": "The barrier for electrons is the second layer's conduction edge less the first's, and that for holes is the first's valence edge less the second's. Of the four methods, the last is the result, and the only one that the check against measurements speaks of. The substrate only sets the lattice in the plane. Strain is positive under tension, against a lattice that in an alloy is interpolated linearly between calculated ones.", "barriers_from_the_first_layer_into_the_second_eV": {"r²SCAN": {"electrons": 0.207, "holes": 0.576}, "HSE06": {"electrons": 0.224, "holes": 0.84}, "dielectric-dependent hybrid": {"electrons": 0.371, "holes": 1.06}, "that hybrid with spin–orbit coupling": {"electrons": 1.006, "holes": 1.058}}, "calculated_alignment": "straddling (type I)", "layers": [{"material": "La₀.₅Bi₀.₅ScO₃", "is_an_ordered_model_of_an_alloy": true, "strains_along_the_cell_vectors_in_the_plane_percent": [1.22, 1.22], "principal_strains_in_the_plane_percent": [1.22, 1.22], "strain_along_the_growth_percent": -0.83, "mean_bonds_A": {"Sc–O": 2.126}, "mean_B_O_B_angles_degrees": {"in the plane": 146.4, "across the plane": 144.7}, "electronic_permittivity_r2scan": 5.32, "share_of_exact_exchange": 0.188, "orbitals_of_the_edges_r2scan": {"valence": {"O 2p": 0.81, "La 5d": 0.007, "La 4f": 0.01, "Bi 6s": 0.151, "Bi 6p": 0.014}, "conduction": {"O 2s": 0.053, "O 2p": 0.159, "Sc 3d": 0.214, "La 5d": 0.02, "La 4f": 0.03, "Bi 6p": 0.51}}, "gap_eV": {"r²SCAN": 3.501, "HSE06": 4.239, "dielectric-dependent hybrid": 4.492, "that hybrid with spin–orbit coupling": 3.853}, "structure_before_relaxing_A": {"symbols": ["O", "O", "O", "O", "O", "O", "O", "O", "O", "O", "O", "O", "Sc", "Sc", "Sc", "Sc", "La", "Bi", "La", "Bi"], "cell": [[5.785, 0.0, 0.0], [0.0, 5.785, 0.0], [0.0, 0.0, 8.023181]], "positions": [[1.301625, 1.590875, -0.200585], [4.194125, 1.301625, 0.200585], [1.590875, 4.483375, -0.200585], [4.483375, 4.194125, 0.200585], [0.289242, 0.0, 2.005795], [2.603258, 2.8925, 2.005795], [1.301625, 1.590875, 4.212176], [4.194125, 1.301625, 3.811005], [1.590875, 4.483375, 4.212176], [4.483375, 4.194125, 3.811005], [-0.289242, 0.0, 6.017385], [3.181742, 2.8925, 6.017385], [0.0, 0.0, 0.0], [2.8925, 2.8925, 0.0], [0.0, 0.0, 4.01159], [2.8925, 2.8925, 4.01159], [2.8925, 0.0, 2.005795], [0.0, 2.8925, 2.005795], [2.8925, 0.0, 6.017385], [0.0, 2.8925, 6.017385]]}, "structure_after_relaxing_A": {"symbols": ["O", "O", "O", "O", "O", "O", "O", "O", "O", "O", "O", "O", "Sc", "Sc", "Sc", "Sc", "La", "Bi", "La", "Bi"], "cell": [[5.785, 0.0, 0.0], [0.0, 5.785, 0.0], [0.0, 0.0, 8.014983]], "positions": [[1.148798, 1.750911, 7.522238], [4.000571, 1.121997, 0.349663], [1.784429, 4.663003, 7.66532], [4.636202, 4.034089, 0.492745], [0.562713, 0.201145, 2.003746], [2.235693, 3.058368, 2.003746], [1.148798, 1.750911, 4.500236], [4.000571, 1.121997, 3.657829], [1.784429, 4.663003, 4.357154], [4.636202, 4.034089, 3.514746], [5.222287, -0.201145, 6.011237], [3.549307, 2.726632, 6.011237], [-0.0, -0.0, 0.0], [2.8925, 2.8925, 0.0], [-0.0, -0.0, 4.007491], [2.8925, 2.8925, 4.007491], [2.9107, -0.238277, 2.003746], [-0.063741, 2.713263, 2.003746], [2.8743, 0.238277, 6.011237], [0.063741, 3.071737, 6.011237]]}}, {"material": "SrZrO₃", "is_an_ordered_model_of_an_alloy": false, "strains_along_the_cell_vectors_in_the_plane_percent": [-0.46, -0.46], "principal_strains_in_the_plane_percent": [-0.46, -0.46], "strain_along_the_growth_percent": 0.22, "mean_bonds_A": {"Zr–O": 2.097}, "mean_B_O_B_angles_degrees": {"in the plane": 155.6, "across the plane": 156.2}, "electronic_permittivity_r2scan": 4.25, "share_of_exact_exchange": 0.235, "orbitals_of_the_edges_r2scan": {"valence": {"O 2p": 0.978, "Sr 5s": 0.009}, "conduction": {"O 2p": 0.025, "Zr 4d": 0.975}}, "gap_eV": {"r²SCAN": 4.284, "HSE06": 5.303, "dielectric-dependent hybrid": 5.923, "that hybrid with spin–orbit coupling": 5.917}, "structure_before_relaxing_A": {"symbols": ["O", "O", "O", "O", "O", "O", "O", "O", "O", "O", "O", "O", "Zr", "Zr", "Zr", "Zr", "Sr", "Sr", "Sr", "Sr"], "cell": [[5.785, 0.0, 0.0], [0.0, 5.785, 0.0], [0.0, 0.0, 8.242997]], "positions": [[1.301625, 1.590875, -0.20606], [4.194125, 1.301625, 0.20606], [1.590875, 4.483375, -0.20606], [4.483375, 4.194125, 0.20606], [0.289271, 0.0, 2.060749], [2.603229, 2.8925, 2.060749], [1.301625, 1.590875, 4.327559], [4.194125, 1.301625, 3.915439], [1.590875, 4.483375, 4.327559], [4.483375, 4.194125, 3.915439], [-0.289271, 0.0, 6.182248], [3.181771, 2.8925, 6.182248], [0.0, 0.0, 0.0], [2.8925, 2.8925, 0.0], [0.0, 0.0, 4.121499], [2.8925, 2.8925, 4.121499], [2.8925, 0.0, 2.060749], [0.0, 2.8925, 2.060749], [2.8925, 0.0, 6.182248], [0.0, 2.8925, 6.182248]]}, "structure_after_relaxing_A": {"symbols": ["O", "O", "O", "O", "O", "O", "O", "O", "O", "O", "O", "O", "Zr", "Zr", "Zr", "Zr", "Sr", "Sr", "Sr", "Sr"], "cell": [[5.785, 0.0, 0.0], [0.0, 5.785, 0.0], [0.0, 0.0, 8.238136]], "positions": [[1.228868, 1.664427, 7.919874], [4.121368, 1.228073, 0.318261], [1.663632, 4.556927, 7.919874], [4.556132, 4.120573, 0.318261], [0.422271, 0.102564, 2.059534], [2.470229, 2.995064, 2.059534], [1.228868, 1.664427, 4.437329], [4.121368, 1.228073, 3.800807], [1.663632, 4.556927, 4.437329], [4.556132, 4.120573, 3.800807], [5.362729, -0.102564, 6.178602], [3.314771, 2.789936, 6.178602], [0.0, -0.0, -0.0], [2.8925, 2.8925, -0.0], [0.0, 0.0, 4.119068], [2.8925, 2.8925, 4.119068], [2.926417, -0.170009, 2.059534], [-0.033917, 2.722491, 2.059534], [2.858583, 0.170009, 6.178602], [0.033917, 3.062509, 6.178602]]}}], "superlattice": {"thicknesses_A": {"La₀.₅Bi₀.₅ScO₃": 22.0, "SrZrO₃": 26.8}, "atoms_held": [1, 3, 6, 8, 11, 14, 17, 20, 23, 26, 29, 31, 34, 36, 39, 42, 45, 48, 51, 53, 56, 59, 63, 66, 70, 73, 76, 79, 82, 85, 89, 92, 95, 98, 102, 105, 108, 111, 115, 118], "structure_before_relaxing_A": {"symbols": ["O", "O", "O", "O", "O", "O", "O", "O", "O", "O", "O", "O", "O", "O", "O", "O", "O", "O", "O", "O", "O", "O", "O", "O", "O", "O", "O", "O", "O", "O", "O", "O", "O", "Sc", "Sc", "Sc", "Sc", "Sc", "Sc", "Sc", "Sc", "Sc", "Sc", "Sc", "La", "La", "La", "Bi", "Bi", "Bi", "La", "La", "Bi", "Bi", "Bi", "O", "O", "O", "O", "O", "O", "O", "O", "O", "O", "O", "O", "O", "O", "O", "O", "O", "O", "O", "O", "O", "O", "O", "O", "O", "O", "O", "O", "O", "O", "O", "O", "O", "O", "O", "O", "O", "O", "O", "Zr", "Zr", "Zr", "Zr", "Zr", "Zr", "Zr", "Zr", "Zr", "Zr", "Zr", "Zr", "Zr", "Sr", "Sr", "Sr", "Sr", "Sr", "Sr", "Sr", "Sr", "Sr", "Sr", "Sr", "Sr", "Sr"], "cell": [[5.785, 0.0, 0.0], [0.0, 5.785, 0.0], [0.0, 0.0, 48.815145]], "positions": [[1.148798, 1.750911, 48.3224], [1.148798, 1.750911, 7.522238], [1.148798, 1.750911, 15.537221], [4.000571, 1.121997, 8.364646], [4.000571, 1.121997, 16.379629], [1.784429, 4.663003, 48.465482], [1.784429, 4.663003, 7.66532], [1.784429, 4.663003, 15.680303], [4.636202, 4.034089, 8.507728], [4.636202, 4.034089, 16.522711], [0.562713, 0.201145, 2.003746], [0.562713, 0.201145, 10.018729], [0.562713, 0.201145, 18.033712], [2.235693, 3.058368, 2.003746], [2.235693, 3.058368, 10.018729], [2.235693, 3.058368, 18.033712], [1.148798, 1.750911, 4.500236], [1.148798, 1.750911, 12.515219], [1.148798, 1.750911, 20.530202], [4.000571, 1.121997, 3.657829], [4.000571, 1.121997, 11.672812], [4.000571, 1.121997, 19.687795], [1.784429, 4.663003, 4.357154], [1.784429, 4.663003, 12.372137], [1.784429, 4.663003, 20.38712], [4.636202, 4.034089, 3.514746], [4.636202, 4.034089, 11.529729], [4.636202, 4.034089, 19.544712], [5.222287, 5.583855, 6.011237], [5.222287, 5.583855, 14.02622], [3.549307, 2.726632, 6.011237], [3.549307, 2.726632, 14.02622], [3.549307, 2.726632, 22.041203], [0.0, 0.0, 0.0], [0.0, 0.0, 8.014983], [0.0, 0.0, 16.029966], [2.8925, 2.8925, 8.014983], [2.8925, 2.8925, 16.029966], [0.0, 0.0, 4.007491], [0.0, 0.0, 12.022474], [0.0, 0.0, 20.037457], [2.8925, 2.8925, 4.007491], [2.8925, 2.8925, 12.022474], [2.8925, 2.8925, 20.037457], [2.9107, 5.546723, 2.003746], [2.9107, 5.546723, 10.018729], [2.9107, 5.546723, 18.033712], [5.721259, 2.713263, 2.003746], [5.721259, 2.713263, 10.018729], [5.721259, 2.713263, 18.033712], [2.8743, 0.238277, 6.011237], [2.8743, 0.238277, 14.02622], [0.063741, 3.071737, 6.011237], [0.063741, 3.071737, 14.02622], [0.063741, 3.071737, 22.041203], [1.228868, 1.664427, 23.782475], [1.228868, 1.664427, 32.020611], [1.228868, 1.664427, 40.258747], [4.121368, 1.228073, 24.418998], [4.121368, 1.228073, 32.657134], [4.121368, 1.228073, 40.89527], [4.121368, 1.228073, 0.318261], [1.663632, 4.556927, 23.782475], [1.663632, 4.556927, 32.020611], [1.663632, 4.556927, 40.258747], [4.556132, 4.120573, 24.418998], [4.556132, 4.120573, 32.657134], [4.556132, 4.120573, 40.89527], [4.556132, 4.120573, 0.318261], [0.422271, 0.102564, 26.160271], [0.422271, 0.102564, 34.398407], [0.422271, 0.102564, 42.636543], [2.470229, 2.995064, 26.160271], [2.470229, 2.995064, 34.398407], [2.470229, 2.995064, 42.636543], [1.228868, 1.664427, 28.538066], [1.228868, 1.664427, 36.776202], [1.228868, 1.664427, 45.014338], [4.121368, 1.228073, 27.901544], [4.121368, 1.228073, 36.13968], [4.121368, 1.228073, 44.377816], [1.663632, 4.556927, 28.538066], [1.663632, 4.556927, 36.776202], [1.663632, 4.556927, 45.014338], [4.556132, 4.120573, 27.901544], [4.556132, 4.120573, 36.13968], [4.556132, 4.120573, 44.377816], [5.362729, 5.682436, 22.041203], [5.362729, 5.682436, 30.279339], [5.362729, 5.682436, 38.517475], [5.362729, 5.682436, 46.755611], [3.314771, 2.789936, 30.279339], [3.314771, 2.789936, 38.517475], [3.314771, 2.789936, 46.755611], [0.0, 0.0, 24.100737], [0.0, 0.0, 32.338873], [0.0, 0.0, 40.577009], [2.8925, 2.8925, 24.100737], [2.8925, 2.8925, 32.338873], [2.8925, 2.8925, 40.577009], [2.8925, 2.8925, 0.0], [0.0, 0.0, 28.219805], [0.0, 0.0, 36.457941], [0.0, 0.0, 44.696077], [2.8925, 2.8925, 28.219805], [2.8925, 2.8925, 36.457941], [2.8925, 2.8925, 44.696077], [2.926417, 5.614991, 26.160271], [2.926417, 5.614991, 34.398407], [2.926417, 5.614991, 42.636543], [5.751083, 2.722491, 26.160271], [5.751083, 2.722491, 34.398407], [5.751083, 2.722491, 42.636543], [2.858583, 0.170009, 22.041203], [2.858583, 0.170009, 30.279339], [2.858583, 0.170009, 38.517475], [2.858583, 0.170009, 46.755611], [0.033917, 3.062509, 30.279339], [0.033917, 3.062509, 38.517475], [0.033917, 3.062509, 46.755611]]}, "structure_after_relaxing_A": {"symbols": ["O", "O", "O", "O", "O", "O", "O", "O", "O", "O", "O", "O", "O", "O", "O", "O", "O", "O", "O", "O", "O", "O", "O", "O", "O", "O", "O", "O", "O", "O", "O", "O", "O", "Sc", "Sc", "Sc", "Sc", "Sc", "Sc", "Sc", "Sc", "Sc", "Sc", "Sc", "La", "La", "La", "Bi", "Bi", "Bi", "La", "La", "Bi", "Bi", "Bi", "O", "O", "O", "O", "O", "O", "O", "O", "O", "O", "O", "O", "O", "O", "O", "O", "O", "O", "O", "O", "O", "O", "O", "O", "O", "O", "O", "O", "O", "O", "O", "O", "O", "O", "O", "O", "O", "O", "O", "Zr", "Zr", "Zr", "Zr", "Zr", "Zr", "Zr", "Zr", "Zr", "Zr", "Zr", "Zr", "Zr", "Sr", "Sr", "Sr", "Sr", "Sr", "Sr", "Sr", "Sr", "Sr", "Sr", "Sr", "Sr", "Sr"], "cell": [[5.785, 0.0, 0.0], [0.0, 5.785, 0.0], [0.0, 0.0, 48.815145]], "positions": [[1.218075, 1.704543, 48.4501], [1.148798, 1.750911, 7.522238], [1.122989, 1.769861, 15.555103], [4.000571, 1.121997, 8.364646], [3.979245, 1.114635, 16.361553], [1.767947, 4.631488, 48.523428], [1.784429, 4.663003, 7.66532], [1.766925, 4.66771, 15.682601], [4.636202, 4.034089, 8.507728], [4.59249, 4.073863, 16.56022], [0.566605, 0.220397, 2.016623], [0.562713, 0.201145, 10.018729], [0.544286, 0.268374, 18.012856], [2.270971, 3.046844, 2.008658], [2.235693, 3.058368, 10.018729], [2.2698, 3.038039, 18.024452], [1.162053, 1.748775, 4.510223], [1.148798, 1.750911, 12.515219], [1.076432, 1.80707, 20.364558], [4.036356, 1.155813, 3.62507], [4.000571, 1.121997, 11.672812], [4.009105, 1.1166, 19.664656], [1.801224, 4.679125, 4.343082], [1.784429, 4.663003, 12.372137], [1.74025, 4.640159, 20.30716], [4.618144, 4.051415, 3.505985], [4.636202, 4.034089, 11.529729], [4.732948, 3.950018, 19.760403], [5.221242, 5.597048, 6.011433], [5.222287, 5.583855, 14.02622], [3.55463, 2.719627, 6.013196], [3.549307, 2.726632, 14.02622], [3.473013, 2.809144, 22.048788], [0.039524, 0.004686, -0.028633], [0.0, 0.0, 8.014983], [-0.025682, -0.018582, 16.012968], [2.8925, 2.8925, 8.014983], [2.920705, 2.905561, 16.028784], [0.004819, -0.01408, 4.00345], [0.0, 0.0, 12.022474], [0.023819, 0.046681, 20.026417], [2.89768, 2.9068, 4.00763], [2.8925, 2.8925, 12.022474], [2.840971, 2.871751, 20.044959], [2.909998, 5.565311, 2.008758], [2.9107, 5.546723, 10.018729], [2.906619, 5.554299, 18.027989], [5.674357, 2.653957, 1.977152], [5.721259, 2.713263, 10.018729], [5.812607, 2.62237, 18.062927], [2.875107, 0.240001, 6.013826], [2.8743, 0.238277, 14.02622], [0.065066, 3.052908, 6.008077], [0.063741, 3.071737, 14.02622], [-0.109381, 3.252516, 21.799721], [1.276052, 1.652534, 23.726025], [1.228868, 1.664427, 32.020611], [1.226719, 1.665481, 40.25877], [4.162579, 1.258324, 24.437616], [4.121368, 1.228073, 32.657134], [4.117502, 1.228395, 40.894624], [4.113227, 1.236017, 0.422738], [1.711468, 4.590153, 23.826579], [1.663632, 4.556927, 32.020611], [1.663429, 4.558349, 40.261675], [4.542639, 4.164193, 24.485589], [4.556132, 4.120573, 32.657134], [4.553325, 4.119463, 40.89502], [4.602757, 4.070154, 0.454109], [0.44631, 0.123226, 26.164898], [0.422271, 0.102564, 34.398407], [0.41465, 0.105605, 42.640046], [2.468325, 2.972566, 26.161223], [2.470229, 2.995064, 34.398407], [2.465045, 2.990882, 42.634276], [1.243265, 1.660734, 28.556375], [1.228868, 1.664427, 36.776202], [1.227026, 1.666739, 45.020106], [4.138495, 1.240634, 27.904353], [4.121368, 1.228073, 36.13968], [4.112666, 1.228836, 44.38299], [1.663625, 4.552249, 28.540949], [1.663632, 4.556927, 36.776202], [1.659209, 4.553454, 45.009973], [4.554264, 4.13337, 27.896766], [4.556132, 4.120573, 36.13968], [4.547308, 4.120576, 44.368581], [5.341791, 5.53155, 22.054132], [5.364796, 5.682472, 30.28006], [5.362729, 5.682436, 38.517475], [5.34785, 5.649496, 46.758891], [3.320916, 2.793883, 30.28138], [3.314771, 2.789936, 38.517475], [3.332357, 2.798551, 46.754993], [0.016665, 0.014216, 24.121103], [0.0, 0.0, 32.338873], [-0.001657, 6.6e-05, 40.583967], [2.89103, 2.907636, 24.119377], [2.8925, 2.8925, 32.338873], [2.891282, 2.892745, 40.570893], [2.843785, 2.884229, -0.052306], [0.009257, 0.005995, 28.222955], [0.0, 0.0, 36.457941], [-0.012325, 0.003037, 44.72163], [2.897778, 2.894484, 28.224169], [2.8925, 2.8925, 36.457941], [2.88566, 2.896409, 44.6773], [2.948274, 5.622468, 26.154528], [2.926417, 5.614991, 34.398407], [2.919196, 5.61801, 42.63387], [5.746213, 2.733439, 26.157183], [5.751083, 2.722491, 34.398407], [5.74671, 2.720555, 42.635088], [2.852279, 0.205787, 22.049188], [2.861466, 0.17008, 30.280105], [2.858583, 0.170009, 38.517475], [2.857333, 0.175482, 46.724853], [0.037447, 3.064271, 30.280464], [0.033917, 3.062509, 38.517475], [0.025058, 3.085482, 46.741165]]}}, "run_times": ["r²SCAN relaxation of a strained layer in the DFT code, 4 runs (20 atoms): 30 to 80 s each on 16 vCPUs (AMD EPYC, Intel Xeon).", "r²SCAN bands and permittivity of a strained layer in the DFT code, 2 runs (20 atoms): 78 to 86 s each on 16 vCPUs (AMD EPYC).", "r²SCAN, HSE06, dielectric-dependent hybrid and spin–orbit levels of a strained layer in the DFT code, 2 runs (20 atoms): 186 to 221 s each on 16 vCPUs (AMD EPYC).", "r²SCAN relaxation of the superlattice (120 atoms): 302 s on 16 vCPUs (AMD EPYC)."]}